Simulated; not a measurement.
{"formula": "AcPO4", "space_group": "P2_1/c", "property": "electric field gradients and quadrupole couplings", "method": {"name": "r²SCAN", "program": "dft", "known_error": "In our tests on 74 crystals, 83 quadrupole couplings of various elements lay typically 10% from the measured ones, and within 25% four times in five, though small ones can be far off."}, "notes": ["The gradients are for atoms at rest. Vzz is the tensor's principal value of largest size. A coupling is the size of eQVzz/h, for the isotope's tabulated quadrupole moment Q (Stone, IAEA, INDC(NDS)-0833, 2021). A site's number counts its element's sites in the structure's order.", "We haven't compared a gradient at Ac with measurement, so the known error doesn't cover it.", "The values leave out spin–orbit coupling.", "The remaining notes are on the crystal's structure and ground state.", "The gap in r²SCAN is typically 20 to 30% too narrow, by our tests."], "caution": "Some of these results are doubtful; see the notes after them.", "structure": {"cell": {"a": 6.679, "b": 7.272, "c": 8.539, "beta": 126.91}, "sites": [["Ac", "4e", 0.1813, 0.1629, 0.2819], ["P", "4e", 0.3043, 0.666, 0.1935], ["O", "4e", 0.1157, 0.6717, 0.6205], ["O", "4e", 0.2006, 0.5121, 0.2498], ["O", "4e", 0.3195, 0.6122, 0.026], ["O", "4e", 0.428, 0.2191, 0.1346]], "relaxed_in": "r²SCAN", "starting_structure": "a guess, made by putting other elements into another crystal's structure, and relaxing or resizing it with learned potentials"}, "values": {"sites": {"Ac": {"Vzz_1e21_V_per_m2": 20.6, "asymmetry": 0.66}, "P": {"Vzz_1e21_V_per_m2": -0.93, "asymmetry": 0.99}, "O1": {"Vzz_1e21_V_per_m2": 7.85, "asymmetry": 0.09, "Vzz_axis": "towards a neighbouring P", "isotope": "17O", "quadrupole_coupling_size_MHz": 4.86, "highest_NQR_line_MHz": 1.45}, "O2": {"Vzz_1e21_V_per_m2": 8.36, "asymmetry": 0.18, "Vzz_axis": "towards a neighbouring P", "isotope": "17O", "quadrupole_coupling_size_MHz": 5.18, "highest_NQR_line_MHz": 1.54}, "O3": {"Vzz_1e21_V_per_m2": 7.86, "asymmetry": 0.12, "Vzz_axis": "towards a neighbouring P", "isotope": "17O", "quadrupole_coupling_size_MHz": 4.87, "highest_NQR_line_MHz": 1.46}, "O4": {"Vzz_1e21_V_per_m2": 8.13, "asymmetry": 0.17, "Vzz_axis": "towards a neighbouring P", "isotope": "17O", "quadrupole_coupling_size_MHz": 5.03, "highest_NQR_line_MHz": 1.5}}}, "ground_state": {"method": "r²SCAN", "program": "dft", "energy_above_hull_meV_per_atom": 0, "magnetic_order": "none"}, "notes_on_the_results": {"notes": ["By Löwdin's projections, O2's p orbital along the axis of Vzz holds 1.54 electrons, and the two across it 1.75 each on average; O3's p orbital along the axis of Vzz holds 1.54 electrons, and the two across it 1.74 each on average; O4's p orbital along the axis of Vzz holds 1.54 electrons, and the two across it 1.74 each on average. These counts move charge from anions to cations, so they compare only between sites with like neighbours, and to about 0.03 electron. In our tests such counts followed large changes of a gradient, but not always those of about 10%.", "Where the asymmetry is near 1, Vzz's sign and axis say little.", "The remaining notes are on the crystal's structure and ground state.", "Learned potentials relaxed some other structures of this formula and put them higher, and DFT didn't calculate them, so one may still be lower."]}, "run_times": {"this_property": ["r²SCAN single point with electric field gradients (24 atoms, 126 k-points): 9 s on 16 vCPUs (AMD EPYC).", "r²SCAN single point (24 atoms, 126 k-points): 26 s on 16 vCPUs (Intel Xeon).", "Together these used 9.3 vCPU-minutes."]}}